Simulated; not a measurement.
{"material": "amorphous Sb₂₉Ge₁₈S₃₁Te₂₂", "family": "selector and phase-change alloys", "design": {"base": "Sb", "second": "Te", "second_percent": 22, "third": "S", "third_percent": 31, "fourth": "Ge", "fourth_percent": 18}, "nominal_atomic_percent": {"Ge": 18.0, "S": 31.0, "Sb": 29.0, "Te": 22.0}, "method": "One cell of this glass, which learned potentials quenched from the melt and DFT then relaxed. One cell's values scatter about the glass's. The melts were cooled under a load, which was chosen to bring six trial glasses near their measured densities. So fast a quench leaves more disorder than a real glass has, and the composition may really crystallise or unmix. VASP then calculated the cells in r²SCAN+rVV10 at one k-point, without spin. A cell counts as relaxed if no force is over 0.15 eV/Å. A learned potential proposes how the ions follow a strain or a field, and directions in which it slides are pinned. That can leave one cell's modulus a fifth too high. The moduli are Voigt's averages, an upper bound. Neighbours are counted within 0.4 Å of the sum of their covalent radii but not across four-membered rings, and their means are over the atoms. The mean bond length averages each kind of bond's median. The formation energy is from the elements' crystals and molecules, whose runs had their own cutoff and k-meshes, with no correction. The electrons' responses are plain r²SCAN's. The spectrum is of independent electrons on a finer mesh, with the empty bands raised by HSE06's shift. Tauc's line is fitted where α is 100,000 to 400,000 per cm. The index is at 1550 nm, from that spectrum alone. The index leaves out the defects' absorption, below the Tauc gap or under 0.25 eV in r²SCAN. A nearly gapless cell's index can be a fifth from the others'.", "check_against_measurements": {"summary": "Against measurements on chalcogenide films and glasses, this method's mean error, and its root-mean-square error in a change, were: density 3% low and 4% (32 cases, and 1 with no value); Young's modulus 14% low and 20% (32 cases); index 7% high and 11% (18 cases); dielectric constant κ 4% high and 24% (8 cases, and 2 with no value); Tauc gap 22% low and 29% (27 cases). Over amorphous materials of all sorts, they were 1% high and 2% for 50 bond lengths, and 1% high and 13% for 53 coordination numbers. Between like materials the Tauc gap did no better than predicting no change. There were too few cases to judge dielectric constant κ. No formation energy or thermal conductivity was compared.", "properties": {"density": {"bar": "met", "least_change_taken_as_resolved": "10%"}, "Young's modulus": {"bar": "missed, with an error in a change of 20%, against a bar of 13% and 44% for predicting no change", "least_change_taken_as_resolved": "22%"}, "refractive index": {"bar": "missed, with an error in a change of 11%, against a bar of 3.5% and 22% for predicting no change", "least_change_taken_as_resolved": "13%"}, "mean bond length": {"bar": "missed, with an error in a change of 2.7% among films, against a bar of 2% and 22% for predicting no change", "least_change_taken_as_resolved": "4%"}, "mean coordination number": {"bar": "missed, with an error in a change of 13% (15% among films), against a bar of 10% and 69% for predicting no change", "least_change_taken_as_resolved": "17%"}}, "failed": {"Tauc gap, between like materials": "an error in a change of 29%, against a bar of 9% and 24% for predicting no change"}}, "atoms_in_the_cell": {"Ge": 17, "S": 30, "Sb": 28, "Te": 21}, "density_g_per_cm3": 4.685, "youngs_modulus_gpa": 17.42, "mean_coordination": 2.667, "mean_bond_length_angstrom": 2.593, "formation_energy_ev_per_atom": -0.082, "refractive_index": 3.548, "tauc_gap_ev": 0.911, "bulk_modulus_gpa": 15.68, "shear_modulus_gpa": 6.624, "hse06_gap_between_levels_at_gamma_ev": 1.183, "failures": ["It gave no response to a field. The electrons didn't reach self-consistency."], "structure_from_the_learned_potential": {"cubic_cell_side_angstrom": 14.158, "positions_angstrom": {"Ge": [[5.236, 5.125, 9.518], [11.171, 11.502, 0.396], [13.252, 11.845, 1.73], [3.998, 13.04, 1.747], [4.77, 0.029, 8.129], [2.876, 5.646, 10.082], [0.692, 12.397, 14.035], [1.947, 8.772, 8.018], [8.989, 0.305, 6.066], [12.319, 13.088, 11.683], [6.407, 1.816, 7.622], [9.024, 12.98, 9.489], [13.039, 13.755, 3.281], [9.315, 7.329, 9.383], [2.285, 3.231, 11.357], [6.343, 6.97, 10.695], [13.714, 4.34, 13.255]], "S": [[7.79, 7.21, 7.795], [2.337, 13.836, 0.506], [0.545, 10.503, 8.387], [13.413, 8.674, 10.695], [8.501, 6.492, 11.274], [3.698, 11.548, 3.335], [10.302, 9.077, 5.913], [5.616, 12.293, 0.444], [3.255, 11.473, 10.018], [10.635, 6.736, 3.11], [6.411, 9.102, 9.965], [0.403, 0.561, 7.827], [3.371, 0.898, 9.62], [13.745, 7.934, 2.129], [3.204, 7.642, 3.083], [9.991, 9.415, 9.647], [12.942, 2.881, 5.772], [0.235, 9.658, 5.005], [3.564, 0.01, 6.224], [12.08, 1.369, 2.263], [5.761, 3.361, 10.847], [6.927, 1.642, 13.579], [10.605, 9.34, 0.794], [14.133, 3.198, 11.342], [2.718, 3.229, 13.694], [6.846, 1.247, 5.434], [0.317, 13.556, 12.112], [2.811, 7.959, 9.908], [11.824, 11.043, 12.43], [4.798, 0.658, 2.846]], "Sb": [[11.722, 9.048, 7.933], [6.834, 7.882, 4.596], [5.464, 10.091, 12.008], [9.332, 6.501, 1.015], [13.535, 6.267, 10.447], [12.173, 0.653, 7.348], [1.159, 1.948, 5.919], [5.873, 4.012, 13.3], [5.834, 10.046, 1.525], [1.032, 9.891, 2.58], [0.813, 7.065, 6.291], [12.012, 3.479, 3.556], [9.274, 6.844, 5.725], [0.671, 2.528, 0.774], [5.455, 11.668, 8.658], [3.193, 5.658, 1.536], [8.44, 3.25, 12.449], [5.371, 13.293, 4.716], [6.617, 6.803, 1.985], [1.181, 11.594, 6.271], [3.598, 6.999, 5.434], [3.778, 4.121, 5.629], [13.5, 8.575, 13.206], [11.69, 9.029, 2.966], [8.996, 13.019, 14.09], [6.241, 4.458, 7.143], [3.621, 13.398, 11.41], [7.975, 2.181, 2.403]], "Te": [[10.835, 0.71, 12.821], [6.479, 12.871, 11.173], [11.423, 6.101, 8.345], [9.898, 3.641, 0.817], [7.738, 10.379, 3.602], [1.127, 4.335, 2.907], [9.423, 3.284, 4.67], [7.752, 9.637, 13.619], [11.567, 5.615, 12.467], [12.007, 12.697, 5.453], [1.799, 10.1, 13.468], [1.763, 4.723, 7.825], [5.444, 4.358, 2.885], [3.716, 10.153, 6.526], [1.196, 6.424, 13.12], [8.815, 1.506, 8.683], [11.859, 12.515, 9.141], [8.987, 13.697, 2.701], [8.216, 12.012, 7.118], [4.819, 7.032, 12.756], [1.3, 0.246, 3.724]]}}, "structure_relaxed_by_dft": {"cubic_cell_side_angstrom": 14.321, "positions_angstrom": {"Ge": [[5.175, 5.163, 9.674], [11.447, 11.795, 0.331], [13.584, 12.177, 1.609], [4.172, 13.099, 1.74], [4.767, 0.024, 8.102], [2.763, 5.712, 10.242], [0.864, 12.688, 14.101], [1.959, 8.825, 8.073], [9.038, 0.327, 6.005], [12.57, 13.615, 11.586], [6.491, 1.73, 7.666], [8.938, 12.858, 9.389], [13.293, 14.009, 3.254], [9.49, 7.141, 9.453], [2.142, 3.306, 11.638], [6.412, 7.064, 10.738], [13.865, 4.658, 13.509]], "S": [[7.932, 7.158, 7.869], [2.568, 14.023, 0.516], [0.576, 10.594, 8.308], [13.584, 8.792, 10.692], [8.511, 6.396, 11.32], [3.83, 11.614, 3.317], [10.41, 9.341, 6.017], [5.838, 12.386, 0.432], [3.146, 11.796, 10.189], [10.817, 6.96, 3.148], [6.463, 9.204, 10.014], [0.279, 14.26, 7.901], [3.368, 1.064, 9.495], [13.878, 8.2, 1.956], [3.347, 7.665, 3.185], [10.109, 9.231, 9.822], [13.017, 2.542, 6.21], [0.344, 9.624, 4.901], [3.674, 14.224, 6.136], [12.206, 1.536, 2.501], [5.84, 3.476, 11.043], [7.313, 1.549, 14.158], [10.84, 9.596, 0.68], [14.171, 3.409, 11.621], [2.584, 3.32, 13.96], [6.888, 1.28, 5.442], [0.495, 13.986, 12.334], [2.87, 8.043, 9.943], [12.107, 11.497, 12.512], [4.984, 0.589, 2.809]], "Sb": [[11.853, 9.27, 8.05], [6.942, 8.154, 4.829], [5.692, 10.39, 12.061], [9.306, 6.632, 1.244], [13.5, 6.357, 10.59], [12.204, 14.289, 7.334], [1.055, 1.677, 6.293], [5.789, 4.263, 13.445], [6.12, 10.075, 1.311], [1.075, 10.086, 2.48], [0.858, 7.043, 6.381], [12.142, 3.452, 4.082], [9.455, 7.059, 5.85], [0.481, 2.752, 0.879], [5.279, 11.829, 8.754], [3.137, 5.702, 1.633], [8.51, 3.333, 12.941], [5.535, 13.393, 4.695], [6.616, 6.824, 2.335], [1.269, 11.579, 6.15], [3.615, 6.952, 5.533], [3.702, 4.049, 5.761], [13.624, 8.84, 13.224], [11.83, 9.241, 2.885], [9.286, 13.434, 14.286], [6.155, 4.359, 7.264], [3.547, 13.832, 11.417], [7.99, 2.145, 2.352]], "Te": [[11.15, 0.93, 13.293], [6.484, 13.108, 11.247], [11.502, 5.772, 8.54], [10.033, 3.854, 1.061], [8.036, 10.323, 3.387], [0.923, 4.627, 2.963], [9.501, 3.3, 4.963], [8.027, 9.86, 13.522], [11.694, 5.971, 12.834], [12.204, 12.546, 5.126], [1.824, 10.319, 13.517], [1.711, 4.73, 7.963], [5.385, 4.337, 2.975], [3.78, 10.143, 6.582], [1.245, 6.687, 13.316], [8.868, 1.304, 8.767], [11.742, 12.023, 8.995], [9.191, 13.946, 2.799], [7.962, 12.179, 6.989], [5.088, 6.995, 12.988], [1.363, 0.409, 3.789]]}}, "run_times": ["melt and quench on a learned NEP in LAMMPS, and an anneal on PET-MAD-S 1.6, 6 runs (96 to 102 atoms): 700 to 1,169 s each on 4 vCPUs (AMD EPYC, Intel Xeon).", "r²SCAN+rVV10 relaxation in VASP, 6 runs (96 to 102 atoms): 509 to 1,140 s each on 16 vCPUs (AMD EPYC, Intel Xeon).", "r²SCAN response to a field in VASP, with no result, 2 runs: 82 to 11,116 s each on 16 vCPUs (AMD EPYC, Intel Xeon).", "r²SCAN+rVV10 elastic constants in VASP, 6 runs (96 to 102 atoms): 814 to 1,877 s each on 16 vCPUs (AMD EPYC).", "HSE06 levels in VASP, 4 runs (96 to 102 atoms): 146 to 293 s each on 16 vCPUs (AMD EPYC, Intel Xeon).", "r²SCAN optical spectrum in VASP, 4 runs (96 to 102 atoms): 396 to 796 s each on 16 vCPUs (AMD EPYC, Intel Xeon).", "r²SCAN response to a field in VASP, 2 runs (98 to 102 atoms): 2,841 to 3,384 s each on 16 vCPUs (AMD EPYC).", "r²SCAN+rVV10 force constants in VASP, 2 runs (98 to 102 atoms): 651 to 781 s each on 16 vCPUs (AMD EPYC)."]}